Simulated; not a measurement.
{"material": "amorphous SiO₂/largely crystalline HfO₂ with an oxide layer of 50% Al and 50% Bi", "family": "dipole layers between amorphous silica and largely crystalline hafnia", "design": {"dopant": "Bi", "codopant": "Al", "share": 50}, "added_cations_1e14_per_cm2": {"Al": 3.63, "Bi": 3.63}, "method": "Learned potentials made this structure. NEP89 quenched the two films, and PET-MAD relaxed them, and then, with every mass set to 25 u, melted the middle of the stack at 5000 K, held it at 3200 K for 4.5 ps, cooled it to 1400 K in 9 ps and then to 100 K, and relaxed it. r²SCAN at 500 eV (PAW, Γ point, dipole correction) then relaxed it for up to 12 steps, towards 0.12 eV/Å. Atoms tagged 0 stayed where the potentials put them, and those tagged 2 moved as one body. The undoped stacks' and crystalline oxides' values were calculated beforehand in the DFT code, with the same PAW files. A threshold shift is the vacuum step of a blank, which is the same stack with a layer of HfO₂, less this stack's.", "check_against_measurements": "This method missed its check: for six elements, differences between mean shifts were 0.32 V off, where 0.25 was allowed and predicting no change gives 0.44. That supports a large change's direction, and not its size. The other quantities are unchecked. Measured with Al alone, in other stacks: +40 mV for each 10¹⁴/cm² (Suarez-Segovia et al., IEEE Electron Device Letters), and +0.12 V for 0.56 nm of its oxide (Zheng et al., IEEE Transactions on Electron Devices, 2022). No measured shift was compared for Bi.", "limits": "There is no silicon channel, gate metal or fixed charge, and the layer was put at the interface by hand. The potentials have no explicit long-range electrostatics. PET-MAD's energies favour large dipoles more than r²SCAN's do, so it probably exaggerates differences between layers. The slab's free faces can set its gap. The melt's height is fixed by an assumed volume for each oxide, which the added thickness mostly repeats.", "note": "This is one small glass. Its step scatters from glass to glass by 0.6 to 1.2 V, depending on the layer, so only the mean of many is a prediction. A state's shares are as the DFT code divides it among the atoms, and another division would give other shares.", "zero_of_the_shifts": "The blank only adds HfO₂ to HfO₂, which should shift nothing, yet its vacuum step lies 0.26 ± 0.05 V from that of the stack with no layer, for an unknown cause. So the zero of these shifts is unsure by about that much, and those from the blank were mostly more negative than the measured ones.", "threshold_shift_of_all_cells_V": {"mean": -0.333, "standard_error": 0.073, "cells": 126, "mean_from_the_stack_with_no_layer": -0.07}, "r2SCAN": {"vacuum_step_hafnia_less_silica_eV": -1.175, "slab_gap_eV": 3.538, "highest_filled_state_shares": {"O": 0.95, "Si": 0.0, "Hf": 0.04, "Al": 0.0, "Bi": 0.0}, "lowest_empty_state_shares": {"O": 0.41, "Si": 0.01, "Hf": 0.03, "Al": 0.01, "Bi": 0.53}, "threshold_shift_V": -0.101, "largest_force_left_eV_per_angstrom": 0.149, "dopants": {"Al": {"effective_coordination_number": 3.96, "oxygen_bond_angstrom": 1.767, "share_of_its_oxygens_on_Si": 0.31, "share_of_its_oxygens_on_Hf": 0.54}, "Bi": {"effective_coordination_number": 3.38, "oxygen_bond_angstrom": 2.192, "share_of_its_oxygens_on_Si": 0.17, "share_of_its_oxygens_on_Hf": 0.75}}, "Si_O_Si_bridges": 45, "oxygens_on_one_Si": 6, "O_O_bonds": 0}, "structure_from_the_learned_potentials": {"cell_angstrom": [10.5, 10.5, 29.0], "elements": "O O O O O O Si O Si Si Si O O O O O Si Si Si O O O O O O Si Si Si O O O Si O O O O Si O O O O Si O O O O Si Si O O Si Si O O Si O O O O O Si Si Si Si O O O Si O O O Si O O Hf O O Hf Hf Hf O O O Hf O O O O Hf O O O Hf O O Hf O O O O Hf O Hf O O Hf O O O O O O Hf Hf Hf O Hf Hf O O O Hf Hf O Hf O O O Hf O Hf O O O O O O O O Hf Hf O O Hf O Al O O O Bi Al Al O O O Al O O O Bi O O Bi Bi", "tags": "01000110010010111010110110011101111010000110111101110000110000011010101022221112112112212212212122211122122221112211111112221112121121212122221111111111111111111111", "positions_angstrom": [[2.609, 7.785, 8.203], [7.22, 5.292, 11.823], [5.663, 5.964, 8.42], [4.306, 8.141, 6.255], [8.296, 1.01, 6.091], [7.568, 7.967, 11.942], [9.773, 10.357, 12.262], [8.242, 5.737, 7.415], [5.286, 4.387, 8.354], [9.638, 2.786, 13.346], [10.488, 8.053, 6.369], [6.395, 3.799, 7.344], [0.408, 2.104, 9.871], [2.153, 3.563, 5.635], [5.209, 3.692, 9.811], [1.414, 10.052, 9.063], [1.254, 4.887, 11.986], [8.825, 5.439, 5.928], [1.309, 8.421, 8.909], [3.838, 4.085, 7.692], [4.617, 1.122, 9.943], [2.731, 2.874, 9.552], [0.274, 1.742, 5.924], [8.078, 3.08, 12.964], [5.234, 7.04, 11.364], [6.728, 1.001, 6.422], [0.624, 3.317, 6.169], [4.593, 7.929, 12.611], [7.586, 6.818, 9.755], [0.225, 5.366, 16.294], [6.477, 1.127, 8.049], [5.715, 0.243, 9.202], [0.104, 3.966, 12.745], [6.703, 10.08, 10.347], [5.641, 4.111, 13.626], [6.797, 8.0, 7.439], [1.222, 3.391, 9.291], [1.538, 8.068, 5.851], [9.853, 0.628, 8.119], [2.889, 5.972, 6.179], [6.051, 10.086, 5.998], [1.391, 7.987, 11.989], [9.851, 10.398, 10.656], [4.785, 4.361, 5.275], [5.46, 9.352, 12.567], [0.883, 6.469, 12.389], [4.112, 2.59, 10.377], [0.188, 0.563, 9.455], [9.567, 6.902, 5.631], [1.048, 4.631, 10.37], [6.942, 9.475, 11.86], [6.847, 6.72, 11.197], [9.976, 4.324, 5.599], [4.895, 9.647, 8.319], [7.15, 6.618, 8.232], [6.222, 2.207, 5.438], [0.38, 9.145, 12.656], [1.193, 7.906, 10.41], [7.487, 4.775, 5.166], [0.604, 3.731, 7.723], [3.409, 4.463, 6.158], [5.507, 8.925, 7.001], [6.265, 3.812, 5.724], [7.15, 4.455, 13.221], [2.961, 8.22, 12.406], [0.049, 7.833, 8.02], [10.183, 1.299, 12.92], [2.859, 7.511, 6.619], [4.852, 7.18, 13.998], [9.984, 9.557, 6.02], [8.177, 10.242, 12.627], [9.77, 0.587, 6.512], [8.822, 3.604, 21.82], [1.829, 8.855, 21.827], [7.072, 10.268, 22.306], [3.572, 1.209, 23.834], [6.909, 2.323, 19.572], [3.525, 0.941, 18.482], [1.757, 3.332, 19.771], [5.324, 2.356, 23.408], [3.781, 7.564, 19.571], [7.878, 5.314, 14.385], [3.578, 8.9, 23.786], [8.021, 8.555, 16.539], [0.042, 9.989, 20.09], [1.825, 6.133, 22.018], [7.075, 6.459, 23.83], [8.859, 4.67, 18.245], [7.074, 5.018, 22.304], [1.825, 3.605, 21.823], [6.878, 7.567, 19.319], [5.327, 3.602, 21.822], [3.573, 10.268, 22.309], [5.346, 5.17, 18.54], [8.824, 8.853, 21.824], [7.216, 5.841, 18.246], [0.075, 6.459, 23.832], [5.322, 0.881, 22.02], [7.074, 1.21, 23.83], [3.59, 3.248, 15.058], [0.078, 5.945, 18.396], [2.652, 4.666, 12.708], [8.823, 2.356, 23.405], [3.575, 3.651, 23.78], [1.854, 4.556, 18.069], [1.826, 7.604, 23.41], [1.824, 0.883, 22.019], [0.073, 1.211, 23.832], [3.576, 6.457, 23.83], [4.226, 8.204, 16.527], [1.744, 1.992, 18.113], [0.206, 4.786, 20.116], [0.074, 10.27, 22.308], [3.574, 5.018, 22.304], [8.812, 8.644, 19.693], [4.489, 2.705, 17.761], [5.299, 3.45, 19.676], [3.447, 5.953, 18.357], [7.174, 4.802, 20.178], [4.183, 5.477, 16.386], [9.313, 8.13, 15.206], [5.325, 7.605, 23.406], [1.824, 2.356, 23.408], [0.073, 8.901, 23.783], [5.4, 8.925, 19.76], [3.574, 2.237, 20.042], [8.917, 7.191, 17.967], [8.824, 0.88, 22.018], [1.847, 8.525, 19.702], [5.322, 8.853, 21.821], [10.497, 0.739, 18.363], [0.044, 7.47, 19.887], [5.325, 6.13, 22.015], [1.76, 7.148, 18.098], [7.072, 8.902, 23.78], [10.475, 2.195, 19.895], [7.074, 3.652, 23.782], [3.514, 10.049, 20.168], [0.071, 3.652, 23.779], [0.074, 5.02, 22.305], [8.825, 7.605, 23.409], [8.825, 6.132, 22.018], [8.959, 9.763, 17.978], [8.661, 3.247, 19.688], [6.62, 3.771, 16.507], [5.001, 9.768, 16.519], [1.856, 9.894, 18.185], [4.013, 2.565, 11.961], [6.627, 9.82, 15.909], [7.894, 2.154, 16.093], [3.963, 3.648, 13.323], [5.035, 6.896, 15.7], [0.459, 0.622, 16.3], [7.151, 9.89, 20.257], [3.388, 4.813, 20.113], [4.819, 3.751, 16.314], [9.059, 2.115, 17.826], [9.714, 2.942, 14.977], [3.566, 0.334, 16.306], [1.384, 3.347, 16.16], [6.68, 6.947, 16.505], [5.199, 10.227, 18.228], [1.842, 9.605, 16.031], [9.795, 6.184, 14.518]]}, "structure_after_r2SCAN": {"cell_angstrom": [10.5, 10.5, 29.0], "elements": "O O O O O O Si O Si Si Si O O O O O Si Si Si O O O O O O Si Si Si O O O Si O O O O Si O O O O Si O O O O Si Si O O Si Si O O Si O O O O O Si Si Si Si O O O Si O O O Si O O Hf O O Hf Hf Hf O O O Hf O O O O Hf O O O Hf O O Hf O O O O Hf O Hf O O Hf O O O O O O Hf Hf Hf O Hf Hf O O O Hf Hf O Hf O O O Hf O Hf O O O O O O O O Hf Hf O O Hf O Al O O O Bi Al Al O O O Al O O O Bi O O Bi Bi", "tags": "01000110010010111010110110011101111010000110111101110000110000011010101022221112112112212212212122211122122221112211111112221112121121212122221111111111111111111111", "positions_angstrom": [[2.609, 7.785, 8.203], [7.291, 5.449, 11.813], [5.663, 5.964, 8.42], [4.306, 8.141, 6.255], [8.296, 1.01, 6.091], [7.538, 8.066, 11.92], [9.724, 10.409, 12.244], [8.242, 5.737, 7.415], [5.286, 4.387, 8.354], [9.687, 2.836, 13.27], [10.488, 8.053, 6.369], [6.395, 3.799, 7.344], [0.398, 2.105, 9.88], [2.153, 3.563, 5.635], [5.178, 3.694, 9.816], [1.413, 10.052, 9.066], [1.262, 4.968, 11.913], [8.825, 5.439, 5.928], [1.3, 8.422, 8.905], [3.838, 4.085, 7.692], [4.514, 1.152, 9.818], [2.672, 2.976, 9.515], [0.274, 1.742, 5.924], [8.191, 3.132, 12.686], [5.223, 7.132, 11.245], [6.728, 1.001, 6.422], [0.624, 3.317, 6.169], [4.498, 7.992, 12.474], [7.611, 6.881, 9.732], [-0.342, 5.77, 15.992], [6.477, 1.127, 8.049], [5.671, 0.278, 9.182], [0.256, 3.992, 12.804], [6.65, 10.166, 10.35], [5.646, 3.906, 13.242], [6.797, 8.0, 7.439], [1.15, 3.425, 9.292], [1.538, 8.068, 5.851], [9.853, 0.628, 8.119], [2.889, 5.972, 6.179], [6.051, 10.086, 5.998], [1.322, 8.028, 11.956], [9.828, 10.404, 10.642], [4.785, 4.361, 5.275], [5.402, 9.389, 12.533], [0.861, 6.518, 12.427], [4.028, 2.601, 10.324], [0.185, 0.568, 9.454], [9.567, 6.902, 5.631], [0.889, 4.678, 10.332], [6.887, 9.569, 11.853], [6.833, 6.832, 11.146], [9.976, 4.324, 5.599], [4.895, 9.647, 8.319], [7.15, 6.618, 8.232], [6.222, 2.207, 5.438], [0.29, 9.157, 12.662], [1.088, 7.895, 10.389], [7.487, 4.775, 5.166], [0.604, 3.731, 7.723], [3.409, 4.463, 6.158], [5.507, 8.925, 7.001], [6.265, 3.812, 5.724], [7.124, 4.369, 12.998], [2.895, 8.345, 12.24], [0.049, 7.833, 8.02], [10.21, 1.331, 12.89], [2.859, 7.511, 6.619], [4.61, 7.135, 13.809], [9.984, 9.557, 6.02], [8.124, 10.349, 12.601], [9.77, 0.587, 6.512], [8.07, 3.935, 21.58], [1.077, 9.186, 21.586], [6.321, 10.599, 22.065], [2.821, 1.54, 23.594], [6.173, 2.666, 19.397], [2.755, 1.242, 18.192], [0.972, 3.615, 19.535], [4.572, 2.687, 23.168], [3.045, 7.92, 19.338], [7.686, 5.023, 14.402], [2.826, 9.231, 23.545], [7.292, 8.855, 16.307], [-0.67, 10.307, 19.827], [1.074, 6.464, 21.777], [6.323, 6.79, 23.589], [8.21, 4.929, 17.938], [6.322, 5.349, 22.064], [1.073, 3.936, 21.582], [6.108, 7.91, 19.035], [4.575, 3.933, 21.581], [2.822, 10.599, 22.068], [4.584, 5.516, 18.408], [8.072, 9.184, 21.583], [6.501, 6.061, 17.962], [-0.676, 6.79, 23.591], [4.571, 1.212, 21.779], [6.323, 1.541, 23.59], [3.462, 3.51, 14.795], [-0.667, 6.297, 18.204], [2.772, 4.819, 12.352], [8.071, 2.687, 23.165], [2.824, 3.982, 23.539], [1.086, 4.914, 17.896], [1.075, 7.935, 23.169], [1.073, 1.214, 21.778], [-0.678, 1.542, 23.592], [2.824, 6.788, 23.59], [3.494, 8.571, 16.062], [0.963, 2.344, 17.734], [-0.574, 5.096, 19.898], [-0.678, 10.6, 22.068], [2.823, 5.349, 22.063], [8.003, 8.917, 19.468], [3.797, 3.029, 17.555], [4.542, 3.748, 19.461], [2.708, 6.287, 18.225], [6.515, 5.148, 19.908], [3.41, 5.803, 16.232], [8.598, 8.288, 15.01], [4.573, 7.936, 23.165], [1.073, 2.686, 23.167], [-0.678, 9.232, 23.543], [4.664, 9.267, 19.51], [2.774, 2.553, 19.763], [8.153, 7.451, 17.751], [8.072, 1.211, 21.777], [1.076, 8.895, 19.479], [4.571, 9.184, 21.58], [9.71, 0.992, 18.048], [-0.722, 7.785, 19.671], [4.573, 6.461, 21.775], [1.016, 7.506, 17.896], [6.32, 9.232, 23.54], [9.748, 2.491, 19.631], [6.323, 3.983, 23.541], [2.776, 10.4, 19.93], [-0.68, 3.983, 23.538], [-0.678, 5.351, 22.064], [8.073, 7.936, 23.168], [8.073, 6.463, 21.777], [8.166, 10.026, 17.784], [7.95, 3.559, 19.456], [5.982, 4.381, 16.54], [4.282, 10.127, 16.194], [1.167, 10.234, 17.95], [3.831, 2.462, 11.887], [5.931, 10.122, 15.643], [7.376, 2.908, 15.784], [3.905, 3.687, 13.112], [4.347, 7.171, 15.513], [-0.434, 0.577, 16.089], [6.398, 10.222, 20.018], [2.621, 5.134, 19.917], [4.229, 4.136, 16.226], [8.266, 2.379, 17.579], [9.602, 3.045, 14.894], [2.802, 0.659, 16.023], [0.972, 3.87, 15.923], [5.945, 7.269, 16.317], [4.412, 10.512, 17.928], [1.145, 9.789, 15.796], [9.278, 6.488, 14.218]]}, "run_times": ["melt and quench of 2 cells with the learned potential PET-MAD, 64 runs (164 atoms): 3,528 to 5,524 s each on 4 vCPUs (AMD EPYC).", "r²SCAN relaxation, 128 runs (164 atoms): 132 to 892 s each on 16 vCPUs (AMD EPYC, Intel Xeon).", "HSE06 single point, 4 runs (164 atoms): 434 to 742 s each on 16 vCPUs (AMD EPYC, Intel Xeon)."]}